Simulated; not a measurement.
{"formula": "Na3DyCl6", "space_group": "P2_1/c", "property": "point defect", "of": {"defect": "O on Cl's site", "site": ["Cl", "4e", 0.2518, 0.6917, 0.4205]}, "method": {"name": "HSE06 supercell at one k-point, with the atoms held where r²SCAN+rVV10 left them after a search in PBEsol, and corrected for its size", "program": "VASP 6.6.1, with our DFT code for the band gap and the permittivities, and pydefect 0.10.1 for the correction"}, "notes": ["Charges from +3 to −1 were calculated, in a supercell of 60 atoms whose images lie 9.9 Å apart. There, at one mean-value k-point, away from Γ, VASP relaxed 20 defect structures with PBEsol, and then, with r²SCAN+rVV10, the best at each charge that the defect held. A relaxation stops, often at its first step in the second functional, once it is predicted to gain under 4 meV more in the first or 8 meV in the second, and that gain is counted. One that runs out of steps may have up to 50 meV left. The size correction (after Kumagai and Oba) uses a static permittivity taken as 7 to 40 by axis. In our DFT code's perturbation theory with r²SCAN a polar vibration is too near zero in frequency to fix the permittivity, and that vibration is taken as real and very soft. Of three sites it is on the one that is lowest at a charge of −1, by 0.01 and 0.01 eV in PBEsol. Its other charges were started only there, and on another site its levels may differ.", "Only the nearest neighbours are listed, so longer bonds may be left out.", "The remaining notes are on the crystal's structure and ground state.", "Dy is calculated as trivalent, with its 4f electrons held in the core, so their moment and levels are left out. Its PAW file is pslibrary's, regenerated with an added f projector that was set by agreement with VASP.", "The gap in r²SCAN+rVV10 is usually too narrow, but the 4f levels that are left out, above all Pr's and Tb's, can really lie inside a wide gap, and make the real one narrower still."], "caution": "Some of these results are doubtful; see the notes after them.", "structure": {"cell": {"a": 6.7, "b": 7.226, "c": 11.932, "beta": 122.89}, "sites": [["Na", "2a", 0, 0, 0], ["Na", "4e", 0.2077, 0.0882, 0.7418], ["Dy", "2d", 0.5, 0, 0.5], ["Cl", "4e", 0.1114, 0.1802, 0.4313], ["Cl", "4e", 0.2518, 0.6917, 0.4205], ["Cl", "4e", 0.4052, 0.0625, 0.2576]], "relaxed_in": "r²SCAN+rVV10", "starting_structure": "a measured one from the Crystallography Open Database"}, "values": {"host_band_gap_eV": 6.77, "stable_charges": [2, 1, 0, -1], "transition_levels": [{"charges": "+2/+1", "above_valence_band_eV": 0.44, "below_conduction_band_eV": 6.32}, {"charges": "+1/0", "above_valence_band_eV": 1.78, "below_conduction_band_eV": 4.98}, {"charges": "0/-1", "above_valence_band_eV": 1.97, "below_conduction_band_eV": 4.8}]}, "ground_state": {"method": "r²SCAN+rVV10", "program": "our DFT code", "energy_above_hull_meV_per_atom": 7, "magnetic_order_without_4f_moments": "none"}, "notes_on_the_results": {"notes": ["VASP then ran HSE06 on four of the defect's structures and on the perfect cell, with the atoms held. Those are the states that were stable in r²SCAN or might become so, and the hybrid hasn't tested any other charge. The valence-band top is the perfect cell's highest level, moved by r²SCAN's step from its k-point to the true top, and the gap of 6.8 eV is HSE06's by our DFT code. The 4f electrons of Dy are held in the core, so any band edge, level or trapping that they would bring is left out.", "As the Fermi level rises through the gap, the defect's charge goes from +2 to +1, then 0, then −1. (+2/+1) lies 0.44 eV above the valence-band top and 6.32 eV below the conduction-band bottom. (+1/0) lies 1.78 eV above the valence-band top and 4.98 eV below the conduction-band bottom. (0/−1) lies 1.97 eV above the valence-band top and 4.80 eV below the conduction-band bottom.", "Counting from the valence-band top, the study from r²SCAN+rVV10's energies, in the same gap, has (+2/+1) at 0.51 eV; (+1/0) at 1.50 eV; (0/−1) at 1.90 eV.", "At a charge of −1, it has 1 Dy at 1.98 Å and 3 Na at 2.24 to 2.37 Å, where Cl had 1 Dy at 2.63 Å and 3 Na at 2.72 to 3.05 Å, and lies 0.5 Å off the site, and one Na atom has moved 1.1 Å towards the defect's site. At a charge of 0, with one unpaired electron and 93% of the atoms' spin on one O, it has 1 Dy at 2.26 Å and 3 Na at 2.50 to 2.74 Å, where Cl had 1 Dy at 2.63 Å and 3 Na at 2.72 to 3.05 Å, and lies 0.3 Å off the site, and one Na atom has moved 0.8 Å towards the defect's site. At a charge of +1, it has 1 Cl at 1.67 Å, 1 Dy at 2.26 Å and 1 Na at 2.43 Å, where Cl had 1 Dy at 2.63 Å and 3 Na at 2.72 to 3.05 Å (of which 2 Na are now 3.30 to 3.54 Å away), and lies 1.1 Å off the site, and one Cl atom has moved 1.4 Å towards the defect's site. At a charge of +2, with one unpaired electron and 95% of the atoms' spin on one O and two Cl, it has 1 Cl at 1.59 Å and 1 Dy at 2.33 Å, where Cl had 1 Dy at 2.63 Å and 3 Na at 2.72 to 3.05 Å (of which 3 Na are now 3.47 to 3.62 Å away), and lies 0.9 Å off the site, and one Cl atom has moved 2.5 Å towards the defect's site.", "At a charge of +2, HSE06 leaves a force of 1.3 eV/Å, net of any in the perfect cell, on an atom, so that state might gain up to some tenths of an eV by relaxing.", "At a charge of +3 and 0 at least one starting structure didn't settle, or rearranged the whole cell, and is left out.", "The charge 0 is stable by only 0.09 eV, which is within this method's error, so it may not be stable at all. In the study in r²SCAN, the last hole at a charge of +2 is bound hardly more deeply, if at all, than one that traps itself in the perfect crystal, which gains 1.20 eV with its self-interaction avoided. So it may belong or pass to the host, and that charge may not be stable. HSE06 often makes so wide a gap too narrow, by a few tenths of an eV or, in the widest, by over 2 eV, so levels may lie further from one edge or both than is given, and one just inside the true gap may be missed."], "on_the_method": {"known_error": "Only two deep acceptors' levels were checked, which were 0.06 and 0.13 eV deeper than measured."}}, "run_times": {"this_property": ["Our DFT code, r²SCAN single point (20 atoms, 24 k-points): 13 s on 4 vCPUs (Intel Xeon).", "Our DFT code, r²SCAN single point (20 atoms, 90 k-points): 13 s on 16 vCPUs (Intel Xeon).", "Our DFT code, r²SCAN single point with band energies, 2 runs (20 atoms, 24 k-points): 7 s (bands at 51 k-points) and 10 s (bands at 24 k-points) on 16 vCPUs.", "Our DFT code, r²SCAN single point with band energies (20 atoms, 40 k-points, bands at 4 k-points): 23 s on 4 vCPUs (Intel Xeon).", "Our DFT code, HSE06 single point with band energies (20 atoms, 12 k-points, bands at 3 k-points): 85 s on 16 vCPUs (Intel Xeon).", "Our DFT code, r²SCAN DFPT Γ-point phonons, permittivity and Born charges with their ground state (20 atoms, 24 k-points, 96-point k-mesh for the field's response in a reduced basis): 10 min on 16 vCPUs (Intel Xeon).", "pydefect, finite-size charge corrections, 24 runs: 2 to 4 s each on 4 vCPUs, summing to 59 s.", "Its runs, timed or not, include those on the perfect crystal, and the semilocal search for the defect's structures."]}}